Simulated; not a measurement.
{"formula": "YPtIn2", "space_group": "Cmcm", "property": "plasma frequency and Fermi velocity", "method": {"name": "r²SCAN", "program": "The DFT code and BoltzTraP2 26.3.1", "known_error": "In our tests on 28 metals, its plasma frequencies missed the measured ones by 13% in the median and were mostly too high, most of all in the magnets Fe and FeSn, at 1.7 and 2.6 times the measured."}, "notes": ["BoltzTraP2 interpolated the bands from 228 irreducible k-points. The sums over the Fermi surface are at 300 K, without spin–orbit coupling. The plasma frequency is Drude's, unscreened. All electrons are taken to have one mean free path λ, which isn't calculated. Correlations that make electrons heavier are left out."], "values": {"plasma_frequency_eV": 3.83, "rms_fermi_velocity_1e5_m_per_s": 5.9, "resistivity_times_mean_free_path_1e-16_ohm_m2": 21.4, "lowest_plasma_frequency_eV": 2.99, "highest_plasma_frequency_eV": 4.64, "resistivity_times_mean_free_path_along_best_axis_1e-16_ohm_m2": 14.8, "resistivity_times_mean_free_path_along_worst_axis_1e-16_ohm_m2": 33.3}, "structure": {"cell": {"a": 4.442, "b": 10.542, "c": 7.513}, "sites": [["Y", "4c", 0, 0.0737, 0.25], ["Pt", "4c", 0, 0.7885, 0.25], ["In", "8f", 0, 0.3623, 0.0491]], "relaxed_in": "r²SCAN", "starting_structure": "a calculated one from the Alexandria database"}, "ground_state": {"method": "r²SCAN", "program": "dft", "energy_above_hull_meV_per_atom": 0, "magnetic_order": "none"}, "notes_on_the_results": {"notes": ["The plasma frequency is 4.64 eV along a, 3.67 along b and 2.99 along c, with a root mean square of 3.83. On their own k-mesh, these sums have 0.35 states per eV and atom at the Fermi level.", "The resistivity times λ is 14.8 × 10⁻¹⁶ Ω m² along a, 23.4 along b and 33.3 along c, with a harmonic mean of 21.4."]}, "run_times": {"this_property": ["r²SCAN single point with band energies (8 atoms, 240 k-points, bands at 90 k-points): 24 s on 4 vCPUs (AMD EPYC).", "r²SCAN single point with band energies, 2 runs (8 atoms, 240 k-points): 11 s (bands at 320 k-points) and 12 s (bands at 228 k-points) on 16 vCPUs (AMD EPYC).", "BoltzTraP2, band interpolation and Boltzmann transport, 2 runs (8 atoms, 4 bands): 5 s (90 irreducible k-points) and 7 s (228 irreducible k-points) on 4 vCPUs (AMD EPYC).", "Together these used 8.5 vCPU-minutes."]}}